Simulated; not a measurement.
{"formula": "La4CuSi3", "space_group": "Pmm2", "property": "relaxed structure and formation energy", "method": {"name": "r²SCAN", "program": "dft", "known_error": "On alloys and other crystals with few anions or none in our tests, it missed measured formation enthalpies by 0.05 eV per atom and volumes by 1.5% on average. Its competing phases and elements may have used any of our builds. Put on one zero, their energies agreed within 0.13 meV per atom in nine of ten, but about one magnetic run in fifty ended in another state."}, "notes": ["A learned potential took the relaxation's first steps, and DFT finished it. No distortion of lower symmetry was looked for, except any that an order of spins or orbitals brings, so the crystal may be unstable against one.", "The hull is built from a list of measured and predicted phases of these elements, in the same method. Most of those were relaxed by a learned potential and then loosely by DFT, which in a few left the potential's cell as it was.", "In our tests the cohesive energies of 22 transition metals missed by 0.4 eV per atom on average, and a compound carries its elements' errors in proportion.", "The states at the Fermi level are averaged over about 0.1 eV.", "A label such as La1 counts that element's sites, in the structure's order.", "The formation energy is relative to double hcp La, fcc Cu and diamond Si.", "Our list of phases has no other structure of this formula, so none was compared.", "r²SCAN can give a metal moments that are too large, or that the real one lacks, and can choose the wrong order."], "caution": "Some of these results are doubtful; see the notes after them.", "structure": {"cell": {"a": 4.094, "b": 4.453, "c": 11.413}, "sites": [["La", "1a", 0, 0, 0], ["La", "1b", 0, 0.5, 0.5003], ["La", "1c", 0.5, 0, 0.2859], ["La", "1d", 0.5, 0.5, 0.7831], ["Cu", "1a", 0, 0, 0.6924], ["Si", "1b", 0, 0.5, 0.2073], ["Si", "1c", 0.5, 0, 0.5783], ["Si", "1d", 0.5, 0.5, 0.0781]], "relaxed_in": "r²SCAN", "before_relaxation": {"source": "a calculated one from the Alexandria database", "space_group": "Pmm2", "cell": {"a": 4.064, "b": 4.456, "c": 11.362}, "sites": [["La", "1a", 0, 0, 0], ["La", "1b", 0, 0.5, 0.5], ["La", "1c", 0.5, 0, 0.2827], ["La", "1d", 0.5, 0.5, 0.7804], ["Cu", "1a", 0, 0, 0.6965], ["Si", "1b", 0, 0.5, 0.207], ["Si", "1c", 0.5, 0, 0.5742], ["Si", "1d", 0.5, 0.5, 0.0752]]}}, "values": {"formation_energy_eV_per_atom": -0.641, "energy_above_hull_meV_per_atom": 61, "cohesive_energy_eV_per_atom": 4.84, "band_gap_eV": 0.0, "states_at_fermi_level_per_eV_per_atom": 0.63, "unenhanced_sommerfeld_coefficient_mJ_per_K2_per_mol_of_atoms": 1.48, "density_g_per_cm3": 5.61, "volume_Å3_per_atom": 26.01, "magnetic_order": "ferrimagnetic", "kind_of_order_is_decided_in_this_method": false, "net_moment_μB_per_formula_unit": 0.03, "dimensions_of_bonding": 3, "is_polar": true, "nearest_neighbours_Å": {"Cu–Si": 2.43, "Si–Si": 2.52, "La–Cu": 3.12, "La–Si": 3.15}, "neighbours": {"La1": "6 Si (4 at 3.15 and 2 at 3.25 Å), 1 Cu at 3.51 Å and 6 La (2 at 3.85 and 4 at 3.91 Å)", "La2": "2 Cu at 3.12 Å, 5 Si (4 at 3.15 and 1 at 3.34 Å) and 6 La (2 at 3.82 and 4 at 3.89 Å)", "La3": "7 Si (4 at 3.15, 2 at 3.25 and 1 at 3.34 Å) and 6 La (2 at 3.85 and 4 at 3.89 Å)", "La4": "4 Cu at 3.20 Å, 3 Si (2 at 3.23 and 1 at 3.37 Å) and 6 La (2 at 3.82 and 4 at 3.91 Å)", "Cu": "2 Si at 2.43 Å (115° apart) and 7 La (2 at 3.12, 4 at 3.20 and 1 at 3.51 Å)", "Si1 and Si3": "2 Si at 2.52 Å (108° apart) and 7 La at 3.15 to 3.37 Å", "Si2": "2 Cu at 2.43 Å (115° apart) and 7 La (4 at 3.15, 2 at 3.23 and 1 at 3.34 Å)"}, "lowest_mixture_of_other_formulas": [{"formula": "La4Si3", "space_group": "I-43d", "share_of_atoms": 0.538, "formation_energy_eV_per_atom": -0.762, "structure_is_by_analogy": true}, {"formula": "LaCuSi", "space_group": "P6_3/mmc", "share_of_atoms": 0.26, "formation_energy_eV_per_atom": -0.669, "structure_is_from": "the Materials Project"}, {"formula": "La11Cu4Si6", "space_group": "C2/m", "share_of_atoms": 0.202, "formation_energy_eV_per_atom": -0.586, "structure_is_by_analogy": true}], "energy_above_that_mixture_meV_per_atom": 61}, "notes_on_the_results": {"notes": ["The relaxed crystal is itself among the listed phases, one from Alexandria.", "The magnetic order is undecided, since the lowest states are too close to rank with confidence."]}, "run_times": {"relaxation_and_ground_state": ["The learned potential PET-MAD, first guess at the structure, which DFT may not use (8 atoms): 14 s on 4 vCPUs (AMD EPYC).", "r²SCAN single point, 9 runs (8 atoms): from 18 s (240 k-points, light settings) to 55 s (256 k-points, spin-polarised, light settings) on 4 vCPUs (AMD EPYC), summing to 6.7 min.", "r²SCAN single point, 14 runs (spin-polarised): from 27 s (8 atoms, 480 k-points) to 2.5 min (32 atoms, 64 k-points, light settings) on 16 vCPUs (AMD EPYC), summing to 15 min.", "r²SCAN relaxation, 2 runs (spin-polarised): 36 s (8 atoms, 196 k-points, 5 steps) and 52 s (16 atoms, 240 k-points, 4 steps) on 16 vCPUs (AMD EPYC).", "r²SCAN single point with band energies (8 atoms, 480 k-points, bands at 207 k-points, spin-polarised): 41 s on 16 vCPUs (AMD EPYC).", "Together these used 5.0 vCPU-hours."]}}